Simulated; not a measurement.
{"formula": "Pb3VBr8", "space_group": "R-3m", "property": "band gap", "method": {"name": "HSE06, without phonons or spin–orbit coupling, but for the values that name the coupling", "program": "dft", "known_error": "In our tests on 44 magnetic insulators of 3d metals, HSE06 missed the measured gap, mostly an edge of absorption, by 0.7 eV on average, and was usually too wide."}, "notes": ["Whether the gap is direct is judged in the zone of the magnetic cell, which is twice as large as the crystal's primitive cell and folds its bands.", "Excitations within a partly filled d shell can absorb light far below this gap.", "That is with the moments along c, and is only an estimate, since a magnet's band edges may be other states in the two methods.", "The remaining notes are on the crystal's structure and ground state.", "r²SCAN+U+rVV10 can choose the wrong magnetic order, or give one to a crystal that really has none."], "caution": "The crystal's structure or ground state is in some doubt; see the notes after the results.", "structure": {"cell": {"a": 8.537, "c": 18.977}, "sites": [["Pb", "9d", 0.5, 0, 0.5], ["V", "3b", 0, 0, 0.5], ["Br", "6c", 0, 0, 0.2569], ["Br", "18h", 0.1487, 0.8513, 0.5826]], "relaxed_in": "r²SCAN+U+rVV10 (U = 1 eV on V)", "starting_structure": "a calculated one from the Alexandria database"}, "values": {"band_gap_eV": 2.88, "gap_type": "indirect, but nearly direct", "least_direct_gap_eV": 2.89, "band_gap_with_spin_orbit_eV": 2.45, "sizes_of_the_largest_moments_within_atomic_spheres_μB": {"V": 2.63}}, "ground_state": {"method": "r²SCAN+U+rVV10", "program": "dft", "energy_above_hull_meV_per_atom": 54, "band_gap_eV": 2.24, "band_gap_with_spin_orbit_eV": 1.81, "magnetic_order": "antiferromagnetic", "kind_of_order_is_decided_in_this_method": false}, "notes_on_the_results": {"notes": ["The gap with spin–orbit coupling is HSE06's, less the 0.43 eV that the coupling takes from the gap in r²SCAN+U+rVV10 on this structure.", "The remaining notes are on the crystal's structure and ground state.", "The magnetic order is undecided, since the lowest states are too close to rank with confidence. The spins lie 8.0 Å or more apart and hardly couple, so they would be paramagnetic at all but the lowest temperatures.", "The gap depends on the order: in r²SCAN+U+rVV10 and on the same k-points, another state, with a net moment of 3.0 μB per formula unit, has a gap that is 0.06 eV narrower."]}, "run_times": {"this_property": ["HSE06 single point with band energies (24 atoms, 12 k-points, bands at 7 k-points, spin-polarised): 72 s on 32 vCPUs (Intel Xeon)."]}}